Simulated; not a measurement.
{"formula": "Al4SnO7", "space_group": "Pmn2_1", "property": "point defect", "of": {"defect": "Si on Al's site", "site": ["Al", "4b", 0.1207, 0.1699, 0]}, "method": {"name": "DD-RSH-CAM supercell at one k-point, with the atoms held where r²SCAN left them after a search in PBEsol, and corrected for its size", "program": "VASP 6.6.1, with our DFT code for the band gap and the permittivities, and pydefect 0.10.1 for the correction", "known_error": "Seventeen donors' levels were 0.19 eV from measured ones on average, but the six deeper than 0.1 eV were 0.4 off and the worst 1.7."}, "notes": ["Only the nearest neighbours are listed, so longer bonds may be left out.", "In our tests on nine oxides of Zn, Cd or main-group metals, DD-RSH-CAM's gap was always wider than the measured one, by 0.7 eV on average. So this gap may be too wide, and levels may lie nearer one edge or both than is given.", "The remaining notes are on the crystal's structure and ground state.", "The gap in r²SCAN is typically 20 to 30% too narrow, by our tests."], "structure": {"cell": {"a": 12.64, "b": 5.177, "c": 4.966}, "sites": [["Al", "4b", 0.1207, 0.1699, 0], ["Al", "4b", 0.2443, 0.6732, 0.0139], ["Sn", "2a", 0, 0.6663, 0.3401], ["O", "2a", 0, 0.3104, 0.1005], ["O", "4b", 0.1237, 0.8375, 0.0835], ["O", "4b", 0.1479, 0.1957, 0.6646], ["O", "4b", 0.2199, 0.3643, 0.1676]], "relaxed_in": "r²SCAN", "starting_structure": "a calculated one from the Alexandria database"}, "values": {"host_band_gap_eV": 6.22, "stable_charges": [1, 0], "transition_levels": [{"charges": "+1/0", "above_valence_band_eV": 4.82, "below_conduction_band_eV": 1.4}]}, "ground_state": {"method": "r²SCAN", "program": "our DFT code", "energy_above_hull_meV_per_atom": 110, "magnetic_order": "none"}, "notes_on_the_results": {"notes": ["Charges from +1 to −1 were calculated, in a supercell of 96 atoms whose images lie 10.4 Å apart. There, at one mean-value k-point, away from Γ, VASP relaxed 13 defect structures with PBEsol, and then, with r²SCAN, the best at each charge that the defect held. A relaxation stops, often at its first step in the second functional, once it is predicted to gain under 4 meV more in the first or 8 meV in the second, and that gain is counted. One that runs out of steps may have up to 50 meV left. The size correction (after Kumagai and Oba) uses a static permittivity of 5.7 to 8.5 by axis. Of two sites it is on the one that is lowest at a charge of +1, by 0.17 eV in PBEsol. Its other charges were started only there, and on another site its levels may differ.", "VASP then ran DD-RSH-CAM on three of the defect's structures and on the perfect cell, with the atoms held. Those are the states that were stable in r²SCAN or might become so, and the hybrid hasn't tested any other charge. The valence-band top is the perfect cell's highest level, moved by r²SCAN's step from its k-point to the true top, and the gap of 6.2 eV is DD-RSH-CAM's by our DFT code. These values leave out spin–orbit coupling, which narrows the ground state's gap by 0.02 eV. DD-RSH-CAM's share of exact exchange falls from 100% at short range to 33% at long range, which is the inverse of the crystal's electronic permittivity, and is half way between at 0.4 Å.", "As the Fermi level rises through the gap, the defect's charge goes from +1 to 0. (+1/0) lies 4.82 eV above the valence-band top and 1.40 eV below the conduction-band bottom. No negative state was found to be stable in the gap (though the crossing (0/−1) lies only 0.07 eV inside the conduction band).", "Counting from the valence-band top, the study from r²SCAN's energies, in HSE06's gap of 4.7 eV, has (+1/0) at 3.85 eV. That puts (+1/0) 0.82 eV below HSE06's conduction-band bottom.", "At a charge of +1, it has 4 O at 1.60 to 1.69 Å, where Al had 4 O at 1.71 to 1.81 Å. At a charge of 0, with one unpaired electron and 76% of the atoms' spin on one Sn, it has 4 O at 1.59 to 1.70 Å, where Al had 4 O at 1.71 to 1.81 Å."]}, "run_times": {"this_property": ["Our DFT code, r²SCAN DFPT permittivity and Born charges with their ground state (24 atoms, 32 k-points, further k-points of its own for the field's response): 15 s on 16 vCPUs (AMD EPYC).", "Our DFT code, RPA@r²SCAN dielectric matrix at one q-point with its ground state (24 atoms, 4 k-points, 1,356 empty bands, 150 eV screening cutoff): 2.0 min on 16 vCPUs (AMD EPYC).", "Our DFT code, DD-RSH-CAM single point (24 atoms, 18 k-points): 99 s on 16 vCPUs (AMD EPYC).", "Our DFT code, DD-RSH-CAM's screened stand-in single point with band energies (24 atoms, 18 k-points, bands at 1 k-point): 72 s on 16 vCPUs (AMD EPYC).", "Our DFT code, r²SCAN single point (24 atoms, 32 k-points): 14 s on 4 vCPUs (AMD EPYC).", "Our DFT code, HSE06 single point with band energies (24 atoms, 18 k-points, bands at 1 k-point): 74 s on 16 vCPUs (AMD EPYC).", "Our DFT code, r²SCAN single point with band energies (24 atoms, 64 k-points, bands at 4 k-points): 19 s on 4 vCPUs (AMD EPYC).", "Our DFT code, r²SCAN DFPT Γ-point phonons, permittivity and Born charges with their ground state (24 atoms, 32 k-points, further k-points of its own for the field's response): 62 s on 16 vCPUs (AMD EPYC).", "pydefect, finite-size charge corrections, 14 runs: 2 to 3 s each on 4 vCPUs (AMD EPYC), summing to 37 s.", "Its runs, timed or not, include those on the perfect crystal, and the semilocal search for the defect's structures."]}}